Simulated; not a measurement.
{"formula": "C9H6N2O2S", "space_group": "P-1", "property": "band gap", "method": {"name": "HSE06, without phonons or spin–orbit coupling, but for the values that name the coupling", "program": "dft", "known_error": ""}, "notes": ["Coordinates of k are in the reciprocal axes of the conventional cell."], "structure": {"cell": {"a": 4.856, "b": 8.854, "c": 10.457, "alpha": 108.23, "beta": 94.72, "gamma": 98.36}, "sites": [["C", "2i", 0.0471, 0.214, 0.4358], ["C", "2i", 0.0896, 0.0226, 0.1801], ["C", "2i", 0.0939, 0.7713, 0.6807], ["C", "2i", 0.2161, 0.0976, 0.4204], ["C", "2i", 0.2367, 0.9989, 0.2904], ["C", "2i", 0.2734, 0.6526, 0.669], ["C", "2i", 0.2844, 0.3626, 0.0142], ["C", "2i", 0.3849, 0.4883, 0.2496], ["C", "2i", 0.4293, 0.6334, 0.7735], ["H", "2i", 0.0205, 0.2917, 0.5353], ["H", "2i", 0.0857, 0.5478, 0.1235], ["H", "2i", 0.1038, 0.9487, 0.0771], ["H", "2i", 0.2921, 0.5753, 0.5677], ["H", "2i", 0.329, 0.0853, 0.5092], ["H", "2i", 0.3634, 0.9049, 0.2733], ["O", "2i", 0.1753, 0.3396, 0.8984], ["O", "2i", 0.3647, 0.587, 0.358], ["N", "2i", 0.0704, 0.8654, 0.8071], ["N", "2i", 0.231, 0.4746, 0.1284], ["S", "2i", 0.4592, 0.7457, 0.9462]], "relaxed_in": "r²SCAN+rVV10", "starting_structure": "a measured one from the Crystallography Open Database"}, "values": {"band_gap_eV": 2.97, "gap_type": "direct", "valence_top_at": "zone-boundary point k = (0.5, −0.5, 0)", "conduction_bottom_at": "zone-boundary point k = (0.5, −0.5, 0)", "least_direct_gap_eV": 2.97, "band_gap_with_spin_orbit_eV": 2.97}, "ground_state": {"method": "r²SCAN+rVV10", "program": "dft", "energy_above_hull_meV_per_atom": 225, "band_gap_eV": 2.28, "magnetic_order": "none"}, "notes_on_the_results": {"notes": ["The conduction bands are as low at the zone-boundary point k = (0, 0.5, −0.5), to within 0.01 eV.", "Spin–orbit coupling doesn't change the gap in r²SCAN on this structure, and so is taken not to change HSE06's.", "The remaining notes are on the crystal's structure and ground state.", "Its volume ends 7% smaller than in the measured structure from which it began. The calculation leaves out thermal and zero-point expansion."]}, "run_times": {"this_property": ["HSE06 single point with band energies (40 atoms, 30 k-points, bands at 7 k-points): 23 s on 32 vCPUs (AMD EPYC).", "r²SCAN single point, 2 runs (40 atoms): 11 s (30 k-points) and 22 s (112 k-points) on 16 vCPUs (AMD EPYC).", "r²SCAN single point with band energies, 3 runs (40 atoms, 30 k-points): from 11 s (bands at 30 k-points) to 14 s (bands at 101 k-points) on 16 vCPUs (AMD EPYC), summing to 37 s.", "r²SCAN+SOC single point with band energies (40 atoms, 30 k-points, with a search for the band edges over many further k-points): 19 s on 16 vCPUs (AMD EPYC).", "Together these used 36 vCPU-minutes.", "Of these, the runs added for a study of the band edges with spin–orbit coupling (methods run: r²SCAN, r²SCAN+SOC) used 24 vCPU-minutes.", "A calculation may also rest on runs that weren't added for it."]}}